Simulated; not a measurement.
{"formula": "Sr2Pt4AuSn3", "space_group": "P-4m2", "property": "Bader charges", "method": {"name": "r²SCAN, with Bader's analysis of the density", "program": "our DFT code", "known_error": "In our tests on over 100 crystals, our DFT code's and VASP's mean charges of an element differed by 0.01 e in the median, and by about 0.3 e at most, in perchlorates, where our DFT code's match a calculation with all the electrons."}, "notes": ["Sites are numbered by element in the order of the structure's list, and are given only where an element's atoms differ by 0.05 e or more.", "A Bader charge is not an oxidation state: in a salt it's usually smaller, and in an alloy it also counts how the atoms share the space.", "Our own script averages the atoms' charges, and gives any maximum of the density on a bond between two like atoms of a non-metal or metalloid to those atoms.", "Electrons between the atoms, as in an electride, count as an atom's unless the density has a maximum there.", "The values leave out spin–orbit coupling."], "structure": {"cell": {"a": 4.578, "c": 10.87}, "sites": [["Sr", "2g", 0, 0.5, 0.2547], ["Pt", "1a", 0, 0, 0], ["Pt", "1b", 0.5, 0.5, 0], ["Pt", "2g", 0, 0.5, 0.6359], ["Au", "1c", 0.5, 0.5, 0.5], ["Sn", "1d", 0, 0, 0.5], ["Sn", "2g", 0, 0.5, 0.8751]], "relaxed_in": "r²SCAN", "starting_structure": "a calculated one from the Alexandria database"}, "values": {"mean_charges_e": {"Sr": 1.47, "Pt": -1.07, "Au": -0.43, "Sn": 0.59}, "charges_of_unlike_sites_e": {"Pt1": -1.03, "Pt2": -1.03, "Pt3": -1.11, "Sn1": 0.54, "Sn2": 0.61}, "mean_basin_volumes_Å3": {"Sr": 19.0, "Pt": 26.2, "Au": 23.1, "Sn": 20.6}}, "ground_state": {"method": "r²SCAN", "program": "our DFT code", "energy_above_hull_meV_per_atom": 46, "magnetic_order": "none"}, "run_times": {"this_property": ["Our DFT code, r²SCAN single point with Bader charges (10 atoms, 384 k-points): 42 s on 4 vCPUs (AMD EPYC)."]}}